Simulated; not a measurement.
{"formula": "NaPu(PO4)2", "space_group": "C2/m", "property": "band gap", "method": {"name": "HSE06, without phonons or spin–orbit coupling", "program": "dft", "known_error": "We have no test on such magnets, and in our tests on four magnetic dioxides of actinides HSE06 missed the measured gap by 0.3 eV on average."}, "notes": ["The least direct gap is taken within one spin.", "Spin–orbit coupling, which is left out, splits a partly filled f shell, and may change this gap markedly.", "Coordinates of k are in the reciprocal axes of the conventional cell.", "The remaining notes are on the crystal's structure and ground state.", "A partly filled 5f shell has several states in r²SCAN, and a calculation can end in one that is up to 0.1 eV per atom above the lowest, with another gap and another ranking of the magnetic orders.", "r²SCAN puts the filled 5f levels of plutonium too high and the empty ones too low, so the real gap may be much wider than r²SCAN's, as it was by 1.5 to 2 eV in our tests of three dioxides.", "r²SCAN can choose the wrong magnetic order, or give one to a crystal that really has none."], "caution": "The crystal's structure or ground state is in some doubt; see the notes after the results.", "values": {"band_gap_eV": 1.9, "gap_type": "indirect", "valence_top_at": "Γ", "conduction_bottom_at": "zone-boundary point k = (0.5, 0.5, 0)", "least_direct_gap_eV": 2.03, "least_direct_gap_at": "Γ", "band_gap_with_spin_orbit_eV": null}, "structure": {"cell": {"a": 8.4, "b": 5.52, "c": 7.456, "beta": 91.62}, "sites": [["Na", "2a", 0, 0, 0], ["Pu", "2c", 0, 0, 0.5], ["P", "4i", 0.3494, 0, 0.2712], ["O", "4i", 0.245, 0, 0.4431], ["O", "4i", 0.2572, 0, 0.1002], ["O", "8j", 0.041, 0.2719, 0.7055]], "relaxed_in": "r²SCAN", "starting_structure": "a calculated one from the Alexandria database"}, "ground_state": {"method": "r²SCAN", "program": "dft", "energy_above_hull_meV_per_atom": 86, "band_gap_eV": 0.84, "band_gap_with_spin_orbit_eV": 0.9, "magnetic_order": "ferromagnetic", "kind_of_order_is_decided_in_this_method": false}, "notes_on_the_results": {"notes": ["Both edges belong to the majority spin.", "HSE06 with spin–orbit coupling isn't set up here for magnets. The change that the coupling makes in r²SCAN would leave a gap of 1.96 eV, but what it does to this partly filled shell there needn't hold in HSE06.", "The remaining notes are on the crystal's structure and ground state.", "The ground state's moments on plutonium are the spins alone, without the orbital moments that spin–orbit coupling brings. The real moments on plutonium, and their order, may be quite different, or they may vanish.", "The magnetic order is undecided, since an order that lay near or below parallel spins in rougher runs has no final run on this structure.", "A distortion to a lower symmetry strains the crystal by up to 0.7% and shifts atoms by up to 0.06 Å, which is averaged out in the structure that is given."]}, "run_times": {"this_property": ["HSE06 single point with band energies, 2 runs (12 atoms, 48 k-points, bands at 7 k-points, spin-polarised): 4.6 to 7.1 min each on 16 vCPUs (Intel Xeon).", "PBEsol+U single point, 2 runs (12 atoms, 18 k-points, spin-polarised): 14 to 79 s each on 4 vCPUs (Intel Xeon).", "PBEsol+U search for the lowest filling of the orbitals (12 atoms, 18 k-points, spin-polarised, light settings): 90 s on 4 vCPUs (Intel Xeon).", "Together these used 3.3 vCPU-hours."]}}